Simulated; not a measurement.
{"formula": "MoO3", "space_group": "P2_1/c", "property": "spin–orbit splittings at the band edges", "method": {"name": "r²SCAN with spin–orbit coupling", "program": "dft", "known_error": "In our tests on 11 semiconductors with no atom heavier than tellurium, r²SCAN's split-off energies were typically 5% under the measured ones (in Carrier and Wei, arXiv:cond-mat/0403409), while its gaps are usually too narrow, and its spin splittings have had only one test against measurement (Sakano et al., arXiv:1205.3005)."}, "notes": ["The bands, and so the gap, were made self-consistent with spin–orbit coupling, with no atom moved.", "The crystal has an inversion, which with time reversal keeps every level twofold, so no band's spins are split.", "The remaining notes are on the crystal's structure and ground state.", "A crystal with this formula and space group has been made, but this one began from another, predicted structure, and needn't have the same arrangement of atoms.", "The gap in r²SCAN is typically 20 to 30% too narrow, by our tests."], "values": {"r²SCAN_gap_without_the_coupling_eV": 2.15, "r²SCAN_gap_with_the_coupling_eV": 2.13, "valence_top_at": "Γ", "conduction_bottom_at": "Γ", "valence_spin_splitting_meV": 0, "valence_spin_splitting_coefficient_α_eV_Å": 0, "conduction_spin_splitting_meV": 0, "conduction_spin_splitting_coefficient_α_eV_Å": 0}, "measured": ["Measured on MoO3 (orthorhombic layered, Pnma): band gap 3.0 eV.", "Measured on MoO3 (Pnma): band gap 2.9 eV (crystalline).", "Measured on MoO3 (Pnma): optical gap 3.05 eV (approximate)."], "structure": {"cell": {"a": 5.53, "b": 5.484, "c": 7.183, "beta": 91.26}, "sites": [["Mo", "4e", 0.2437, 0.1665, 0.2411], ["O", "4e", 0.0238, 0.505, 0.2846], ["O", "4e", 0.2537, 0.1884, 0.5033], ["O", "4e", 0.4597, 0.5574, 0.7151]], "relaxed_in": "r²SCAN", "starting_structure": "a guess, made by putting other elements into another crystal's structure, and relaxing or resizing it with learned potentials"}, "ground_state": {"method": "r²SCAN", "program": "dft", "energy_above_hull_meV_per_atom": 0, "magnetic_order": "none"}, "notes_on_the_results": {"notes": ["Without the coupling, neither edge is a threefold level that lies clear of the other bands, so no split-off energy is given."]}, "run_times": {"this_property": ["r²SCAN+SOC single point with band energies (16 atoms, 48 k-points, with a search for the band edges over many further k-points): 12 s on 16 vCPUs (AMD EPYC)."]}}